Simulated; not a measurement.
{"formula": "La2ZnSnSe5", "space_group": "Cmc2_1", "property": "Mössbauer parameters", "of": {"nucleus": "119Sn"}, "method": {"name": "r²SCAN+rVV10", "program": "dft", "known_error": "In our tests its isomer shifts missed 27 measured ones by 0.12 mm/s on average, and its splittings were typically a quarter off, and too large for tin(II)."}, "notes": ["The parameters are for atoms at rest. Velocities are for the γ ray of 23.87 keV. The splitting has the sign of eQVzz, for the excited level's tabulated quadrupole moment Q of −132 mb (Stone, IAEA, INDC(NDS)-0833, 2021).", "The isomer shift is against CaSnO₃ or SnO₂, from the density at the nucleus by a straight line that is fitted to the measured shifts of 27 sites. How well it ranks similar crystals hasn't been tested.", "Spin–orbit coupling is left out, which can move the gradients at and beside Sn. In our tests it moved some heavy elements' by next to nothing, and Bi's in Bi₂Se₃ by over half."], "caution": "The crystal's structure or ground state is in some doubt; see the notes after the results.", "structure": {"cell": {"a": 4.163, "b": 18.092, "c": 12.266}, "sites": [["La", "4a", 0, 0.1104, 0], ["La", "4a", 0, 0.1268, 0.3777], ["Zn", "4a", 0, 0.4443, 0.2336], ["Sn", "4a", 0, 0.2043, 0.6716], ["Se", "4a", 0, 0.0423, 0.629], ["Se", "4a", 0, 0.2863, 0.006], ["Se", "4a", 0, 0.3199, 0.3409], ["Se", "4a", 0, 0.3634, 0.6847], ["Se", "4a", 0, 0.4948, 0.9107]], "relaxed_in": "r²SCAN+rVV10", "starting_structure": "a calculated one from the Alexandria database"}, "values": {"sites": {"Sn": {"isomer_shift_mm_per_s": 3.92, "quadrupole_splitting_mm_per_s": 0.14, "Vzz_1e21_V_per_m2": -1.74, "asymmetry": 0.02, "Vzz_axis": "towards a neighbouring Se"}}}, "ground_state": {"method": "r²SCAN+rVV10", "program": "dft", "energy_above_hull_meV_per_atom": 58, "magnetic_order": "none"}, "notes_on_the_results": {"notes": ["By Löwdin's projections, Sn's valence shell holds 1.90 s and 1.75 p electrons, of which the p orbital along the axis of Vzz holds 0.60 electrons, and the two across it 0.58 each on average. These counts move charge from anions to cations, so they compare only between sites with like neighbours, and to about 0.03 electron. In our tests an imbalance of under 0.2 electron followed the gradient poorly. In a few test crystals an s electron was worth about +3.6 mm/s of shift, and a p electron −0.4.", "The remaining notes are on the crystal's structure and ground state.", "At its size, the gap in r²SCAN+rVV10 is typically 20 to 40% too narrow, by our tests, and can be under half the real one."]}, "run_times": {"this_property": ["r²SCAN+rVV10 single point with electric field gradients (18 atoms, 80 k-points): 15 s on 16 vCPUs (AMD EPYC).", "r²SCAN+rVV10 single point (18 atoms, 80 k-points): 36 s on 16 vCPUs (AMD EPYC).", "Together these used 14 vCPU-minutes."]}}